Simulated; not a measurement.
{"formula": "Ca2MnTaO6", "space_group": "P2_1/c", "property": "magnetic ordering temperature, exchange couplings and magnons", "method": {"name": "r²SCAN+U (U = 1.7 eV on Mn) fit to collinear orders' energies, with a classical Monte Carlo", "program": "The DFT code and UppASD 6.0.2", "known_error": "On oxides and fluorides with a U it was mostly too low, and came within a quarter of the measured ordering temperature for 7 of 9 in our first test but only 1 of 11 in a second, where it gave 0.1 to 2 times the measured one, and it was far too high for a ferromagnetic iodide."}, "notes": ["The couplings are from the energies of collinear orders, with the relaxed crystal held. 18 runs were made, in cells of up to 40 atoms. The k-meshes have 45 to 90 points.", "The Curie–Weiss temperature is much rougher than an ordering temperature, and can have the wrong sign where couplings compete.", "A coupling's neighbours are the number of such pairs that an atom of its first site has, on average.", "With the same couplings, quantum spins S would have mean-field and Curie–Weiss temperatures (S + 1)/S times as large as these classical ones.", "With a U the couplings and magnons may still be too strong. Classical spins order too low, which can hide that in the temperature.", "The values leave out spin–orbit coupling.", "The remaining notes are on the crystal's structure and ground state.", "In our tests on oxides, the gap in r²SCAN with a U missed measured ones by 0.5 eV on average, and was about as often too wide as too narrow.", "r²SCAN+U can choose the wrong magnetic order, or give one to a crystal that really has none."], "caution": "The crystal's structure or ground state is in some doubt; see the notes after the results.", "values": {"neel_temperature_K": 19, "mean_field_temperature_K": 29, "curie_weiss_temperature_K": -0.77, "model_keeps_the_order": true, "magnon_bandwidth_meV": 6.1, "fastest_magnon_speed_km_per_s": 2.2, "mean_spins_with_what_they_induce_μB": {"Mn": 4.0}, "chief_couplings": [{"pair": "Mn–Mn", "distance_Å": 5.43, "neighbours": 4, "spins": "half opposed", "J_meV": -0.14}, {"pair": "Mn–Mn", "distance_Å": 5.46, "neighbours": 4, "spins": "half opposed", "J_meV": -0.23}, {"pair": "Mn–Mn", "distance_Å": 5.49, "neighbours": 2, "spins": "opposed", "J_meV": -0.63}, {"pair": "Mn–Mn", "distance_Å": 5.64, "neighbours": 2, "spins": "opposed", "J_meV": -0.94}, {"pair": "Mn–Mn", "distance_Å": 7.53, "neighbours": 2, "spins": "parallel", "J_meV": 0.23}, {"pair": "Mn–Mn", "distance_Å": 7.87, "neighbours": 2, "spins": "parallel", "J_meV": 1.97}]}, "structure": {"cell": {"a": 5.49, "b": 5.643, "c": 9.353, "beta": 126.36}, "sites": [["Ca", "4e", 0.2404, 0.0505, 0.7498], ["Mn", "2a", 0, 0, 0], ["Ta", "2d", 0.5, 0, 0.5], ["O", "4e", 0.163, 0.1955, 0.4546], ["O", "4e", 0.2596, 0.7109, 0.4538], ["O", "4e", 0.3302, 0.0273, 0.2432]], "relaxed_in": "r²SCAN+U (U = 1.7 eV on Mn)", "starting_structure": "a guess, made by putting other elements into a known structure and scaling its cell"}, "ground_state": {"method": "r²SCAN+U", "program": "dft", "energy_above_hull_meV_per_atom": 6, "magnetic_order": "antiferromagnetic"}, "notes_on_the_results": {"notes": ["They are fitted to E = −Σ J e·e over pairs of unit vectors, so a positive J favours parallel spins. There are 7 couplings, out to 9.3 Å, which take in those of longer bonds. Of the couplings, 1 is too small to tell from none, and taken as none. The fit has no separate term for one bond within that reach, at 7.87 Å, so its coupling is either missing or taken in by others. The fit misses the energies by 0.02 meV per spin, where those energies span 6.5 meV per spin.", "All of one atom's couplings add up to: Mn +7.56 meV. In such a sum each counts as positive where it favours this order. In the model, parallel spins lie 3.9 meV per spin above this order, with the structure held.", "In the model this order is stable against every small turn, so no spiral, canting or other order lies lower.", "The magnons are from linear spin-wave theory without anisotropy. The lowest branch's long waves travel at up to 1.3 km/s. Another branch, with little or no gap, reaches 2.2 km/s, by the same theory in our own scripts. The second is taken as the magnons' speed.", "The remaining notes are on the crystal's structure and ground state.", "The crystal lies 6 meV per atom above another structure of this formula, one built by analogy with a form of Ca₂CrTaO₆, in space group P-1."]}, "run_times": {"this_property": ["r²SCAN+U single point, 18 runs (spin-polarised): from 17 s (20 atoms, 90 k-points) to 81 s (40 atoms, 45 k-points) on 16 vCPUs (Intel Xeon), summing to 15 min.", "UppASD, classical Heisenberg Monte Carlo temperature scan with the model's ground state and spin waves (4 spins and 32 couplings per cell, supercells of some thousands of spins): 26 s on 16 vCPUs (AMD EPYC).", "Together these used 4.0 vCPU-hours."]}}